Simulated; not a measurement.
{"formula": "Sn2Ta2O7", "space_group": "Fd-3m", "property": "electronic permittivity and Born charges", "method": {"name": "HSE06 perturbation theory, with the ions held, on the structure from r²SCAN", "program": "dft", "known_error": "In our tests of HSE06 on 19 crystals without moments, the electronic permittivity was typically 2% from the measured one, and at worst 35% too low."}, "notes": ["Those differ slightly, which adds to the error of any difference between the runs, and can by itself fail a check.", "The indices and the reflectance, at normal incidence, hold well below the gap and above the vibrations, and the polarisability is by Clausius and Mossotti's relation.", "Tensors have x along a and y in the plane of a and b, and a Born tensor is that of the atom at its site's listed position, with a row for each direction of the field. An element's sites are numbered in the structure's order.", "The values leave out spin–orbit coupling.", "The remaining notes are on the crystal's structure and ground state.", "The gap in r²SCAN is typically 20 to 30% too narrow, by our tests."], "caution": "Some of these results are doubtful; see the notes after them.", "structure": {"origin_choice": 2, "cell": {"a": 10.629}, "sites": [["Sn", "16c", 0, 0, 0], ["Ta", "16d", 0.5, 0.5, 0.5], ["O", "8a", 0.125, 0.125, 0.125], ["O", "48f", 0.4377, 0.125, 0.125]], "relaxed_in": "r²SCAN", "starting_structure": "a calculated one from the Materials Project"}, "values": {"electronic_permittivity": 6.31, "refractive_index": 2.51, "principal_refractive_indices": [2.513, 2.513, 2.513], "birefringence": 0.0, "reflectance_below_the_gap": 0.185, "electronic_polarisability_Å3_per_formula_unit": 22.9, "electronic_permittivity_tensor": [[6.31, 0, 0], [0, 6.31, 0], [0, 0, 6.31]], "born_charges_e": [{"site": "Sn", "mean": 3.63, "tensor": [[3.63, 0.87, 0.87], [0.87, 3.63, 0.87], [0.87, 0.87, 3.63]]}, {"site": "Ta", "mean": 7.94, "tensor": [[7.94, 0.22, 0.22], [0.22, 7.94, 0.22], [0.22, 0.22, 7.94]]}, {"site": "O1", "mean": -3.16}, {"site": "O2", "mean": -3.33, "tensor": [[-2.43, 0, 0], [0, -3.78, -1.96], [0, -1.96, -3.78]]}]}, "ground_state": {"method": "r²SCAN", "program": "dft", "energy_above_hull_meV_per_atom": 137, "magnetic_order": "none"}, "notes_on_the_results": {"notes": ["The field's k-mesh was a little too coarse. So HSE06's response is corrected by two thirds of the change that r²SCAN shows from that mesh to a converged one, since HSE06's electronic permittivity changed by about that share in our tests. Uncorrected, the mean electronic permittivity is 6.10.", "The structure's stability wasn't tested in HSE06. In r²SCAN a vibration at Γ is imaginary, at 268i cm⁻¹."]}, "run_times": {"this_property": ["HSE06 single point (22 atoms, 16 k-points): 18 s on 16 vCPUs (AMD EPYC).", "HSE06 DFPT permittivity and Born charges with their ground state (22 atoms, 16 k-points): 3.0 min on 16 vCPUs (AMD EPYC).", "r²SCAN DFPT permittivity and Born charges with their ground state (22 atoms, 16 k-points): 67 s on 4 vCPUs (AMD EPYC).", "r²SCAN DFPT permittivity and Born charges with their ground state (22 atoms, 4×4×4 k-mesh, further k-points of its own for the field's response): 15 s on 16 vCPUs (AMD EPYC).", "Together these used 62 vCPU-minutes."]}}